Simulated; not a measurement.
{"material": "amorphous In₁₆As₅Se₇₉", "family": "selector and phase-change alloys", "design": {"base": "Se", "second": "As", "second_percent": 5, "third": "In", "third_percent": 16, "fourth": null, "fourth_percent": 0}, "nominal_atomic_percent": {"As": 5.0, "In": 16.0, "Se": 79.0}, "method": "One cell of this glass, which learned potentials quenched from the melt and DFT then relaxed. One cell's values scatter about the glass's. The melts were cooled under a load, which was chosen to bring six trial glasses near their measured densities. So fast a quench leaves more disorder than a real glass has, and the composition may really crystallise or unmix. VASP then calculated the cells in r²SCAN+rVV10 at one k-point, without spin. A cell counts as relaxed if no force is over 0.15 eV/Å. A learned potential proposes how the ions follow a strain or a field, and directions in which it slides are pinned. That can leave one cell's modulus a fifth too high. The moduli are Voigt's averages, an upper bound. Neighbours are counted within 0.4 Å of the sum of their covalent radii but not across four-membered rings, and their means are over the atoms. The mean bond length averages each kind of bond's median. The formation energy is from the elements' crystals and molecules, whose runs had their own cutoff and k-meshes, with no correction. The electrons' responses are plain r²SCAN's. The spectrum is of independent electrons on a finer mesh, with the empty bands raised by HSE06's shift. Tauc's line is fitted where α is 100,000 to 400,000 per cm. The index is at 1550 nm, from that spectrum alone. The index leaves out the defects' absorption, below the Tauc gap or under 0.25 eV in r²SCAN. A nearly gapless cell's index can be a fifth from the others'.", "check_against_measurements": {"summary": "Against measurements on chalcogenide films and glasses, this method's mean error, and its root-mean-square error in a change, were: density 3% low and 4% (32 cases, and 1 with no value); Young's modulus 14% low and 20% (32 cases); index 7% high and 11% (18 cases); dielectric constant κ 4% high and 24% (8 cases, and 2 with no value); Tauc gap 22% low and 29% (27 cases). Over amorphous materials of all sorts, they were 1% high and 2% for 50 bond lengths, and 1% high and 13% for 53 coordination numbers. Between like materials the Tauc gap did no better than predicting no change. There were too few cases to judge dielectric constant κ. No formation energy or thermal conductivity was compared.", "properties": {"density": {"bar": "met", "least_change_taken_as_resolved": "10%"}, "Young's modulus": {"bar": "missed, with an error in a change of 20%, against a bar of 13% and 44% for predicting no change", "least_change_taken_as_resolved": "22%"}, "refractive index": {"bar": "missed, with an error in a change of 11%, against a bar of 3.5% and 22% for predicting no change", "least_change_taken_as_resolved": "13%"}, "mean bond length": {"bar": "missed, with an error in a change of 2.7% among films, against a bar of 2% and 22% for predicting no change", "least_change_taken_as_resolved": "4%"}, "mean coordination number": {"bar": "missed, with an error in a change of 13% (15% among films), against a bar of 10% and 69% for predicting no change", "least_change_taken_as_resolved": "17%"}}, "failed": {"Tauc gap, between like materials": "an error in a change of 29%, against a bar of 9% and 24% for predicting no change"}}, "atoms_in_the_cell": {"As": 5, "In": 15, "Se": 77}, "density_g_per_cm3": 4.808, "youngs_modulus_gpa": 18.805, "mean_coordination": 2.68, "mean_bond_length_angstrom": 2.547, "formation_energy_ev_per_atom": -0.156, "bulk_modulus_gpa": 16.344, "shear_modulus_gpa": 7.187, "failures": [], "structure_from_the_learned_potential": {"cubic_cell_side_angstrom": 14.082, "positions_angstrom": {"As": [[5.33, 10.131, 1.191], [7.468, 0.287, 12.295], [12.93, 7.674, 5.077], [5.694, 10.039, 9.084], [4.289, 1.576, 4.661]], "In": [[11.748, 8.724, 1.734], [6.7, 5.614, 5.182], [2.098, 1.785, 1.658], [11.056, 5.463, 13.596], [2.287, 8.413, 2.268], [3.78, 5.073, 2.759], [8.801, 11.557, 0.307], [9.058, 2.508, 0.632], [3.112, 12.307, 3.601], [7.399, 8.014, 12.628], [12.99, 2.042, 13.255], [5.918, 11.658, 12.256], [0.581, 5.269, 1.056], [4.381, 8.828, 4.745], [5.694, 12.767, 6.26]], "Se": [[13.873, 9.301, 0.13], [12.782, 13.599, 12.749], [7.292, 7.318, 10.099], [11.339, 7.246, 6.9], [10.52, 1.828, 7.897], [12.472, 13.274, 5.694], [4.834, 7.561, 2.43], [4.061, 6.399, 9.359], [0.292, 2.728, 7.63], [4.723, 6.875, 6.292], [12.102, 9.67, 4.138], [8.027, 5.139, 10.468], [5.933, 3.848, 3.431], [2.283, 0.587, 13.365], [3.858, 3.567, 7.119], [14.011, 10.365, 10.985], [8.512, 0.805, 8.634], [11.514, 12.558, 2.368], [13.535, 4.441, 10.52], [3.558, 11.688, 11.28], [9.08, 9.514, 8.032], [0.652, 2.642, 11.445], [3.266, 13.688, 6.01], [8.245, 8.949, 3.83], [1.487, 7.643, 13.997], [3.51, 9.798, 8.077], [9.188, 12.165, 5.562], [0.798, 12.908, 13.614], [10.156, 7.872, 12.936], [9.756, 11.751, 7.849], [3.371, 13.385, 9.642], [6.667, 1.925, 13.798], [12.14, 6.114, 1.818], [13.628, 2.799, 1.54], [12.678, 4.139, 6.892], [10.191, 3.645, 4.201], [1.917, 9.793, 4.511], [3.784, 5.512, 11.538], [7.97, 1.94, 10.624], [9.945, 1.663, 2.965], [7.834, 0.02, 5.628], [8.26, 10.587, 11.923], [1.453, 6.09, 3.496], [4.976, 9.097, 13.098], [0.298, 11.539, 8.971], [6.233, 12.324, 8.765], [8.697, 5.234, 1.022], [6.208, 12.411, 0.659], [4.433, 0.464, 2.534], [10.657, 3.079, 12.644], [13.09, 7.639, 8.446], [0.42, 8.581, 6.717], [5.543, 11.111, 4.228], [1.034, 13.641, 9.726], [2.984, 4.139, 0.443], [9.602, 13.881, 13.181], [0.699, 13.47, 2.952], [3.063, 10.916, 1.21], [0.194, 0.625, 4.868], [2.266, 2.759, 4.217], [6.962, 9.186, 7.155], [6.922, 5.572, 13.601], [1.945, 4.487, 7.978], [7.467, 3.762, 6.888], [8.959, 6.87, 4.595], [11.667, 10.531, 11.051], [3.725, 3.218, 10.814], [2.655, 8.312, 9.655], [8.867, 8.895, 1.543], [11.585, 11.171, 0.47], [9.022, 4.724, 8.358], [5.287, 3.215, 9.12], [12.465, 4.164, 4.516], [12.169, 0.11, 7.817], [10.921, 8.355, 10.756], [13.432, 5.891, 12.336], [9.196, 12.767, 2.679]]}}, "structure_relaxed_by_dft": {"cubic_cell_side_angstrom": 14.135, "positions_angstrom": {"As": [[5.271, 10.306, 1.142], [7.396, 0.514, 12.08], [13.033, 7.838, 5.223], [5.974, 10.016, 8.89], [4.379, 1.518, 4.713]], "In": [[11.878, 8.602, 1.799], [7.033, 5.653, 5.081], [1.914, 1.355, 1.952], [11.078, 5.41, 13.663], [2.299, 8.386, 2.302], [3.878, 5.037, 2.792], [8.59, 11.806, 13.969], [9.018, 2.681, 0.877], [3.127, 12.29, 3.782], [7.363, 7.949, 12.943], [12.917, 1.96, 13.588], [5.582, 11.164, 11.94], [0.491, 5.252, 0.999], [4.543, 8.794, 4.779], [5.726, 12.882, 6.322]], "Se": [[13.739, 9.493, 0.15], [12.839, 13.389, 13.013], [6.497, 7.235, 10.276], [11.427, 7.71, 7.072], [10.347, 1.833, 7.613], [12.648, 13.389, 6.112], [4.855, 7.573, 2.426], [4.219, 6.321, 9.776], [0.415, 2.89, 7.709], [5.341, 7.08, 6.468], [12.286, 9.784, 4.125], [8.043, 5.468, 10.395], [6.117, 3.899, 3.396], [2.167, 0.448, 13.595], [4.047, 3.627, 7.294], [13.944, 10.341, 10.817], [8.58, 0.745, 8.714], [11.241, 12.495, 2.375], [13.503, 4.158, 10.654], [3.192, 11.774, 11.292], [9.431, 10.036, 8.03], [0.429, 2.288, 11.623], [3.298, 13.859, 6.123], [8.443, 9.142, 3.637], [1.293, 7.801, 14.078], [3.705, 9.661, 8.078], [9.014, 12.441, 5.151], [0.891, 12.676, 13.89], [10.18, 7.804, 12.856], [9.933, 12.217, 7.346], [3.212, 13.264, 9.453], [6.787, 1.835, 13.973], [12.155, 6.018, 1.9], [13.696, 2.748, 1.758], [12.806, 4.269, 7.008], [10.353, 3.638, 4.414], [2.036, 9.715, 4.651], [3.558, 5.133, 12.371], [8.113, 2.226, 10.514], [10.15, 1.741, 3.043], [7.657, 0.215, 5.372], [8.065, 10.32, 11.761], [1.476, 6.048, 3.428], [4.835, 8.936, 13.292], [0.151, 11.426, 8.758], [6.4, 12.345, 8.77], [8.759, 5.353, 1.134], [5.959, 12.455, 0.136], [4.442, 0.323, 2.612], [10.609, 2.934, 12.86], [13.263, 7.582, 8.524], [0.62, 8.541, 6.81], [5.589, 11.157, 4.33], [0.888, 13.541, 9.516], [2.936, 4.107, 0.377], [9.553, 13.731, 12.459], [0.629, 13.386, 3.235], [2.967, 10.974, 1.338], [0.206, 0.676, 5.08], [2.427, 2.836, 4.18], [7.426, 9.049, 7.115], [6.947, 5.501, 13.752], [2.087, 4.689, 7.732], [7.811, 3.952, 6.963], [9.23, 7.127, 4.515], [11.586, 10.436, 10.923], [3.566, 3.033, 11.082], [3.158, 8.398, 9.99], [9.194, 9.073, 1.34], [11.677, 11.66, 0.252], [9.053, 5.439, 8.298], [5.228, 3.121, 9.505], [12.575, 4.435, 4.656], [12.315, 0.549, 8.033], [10.847, 8.221, 10.631], [13.492, 5.679, 12.467], [8.951, 13.02, 2.163]]}}, "run_times": ["melt and quench on a learned NEP in LAMMPS, and an anneal on PET-MAD-S 1.6, 6 runs (97 to 104 atoms): 867 to 1,014 s each on 4 vCPUs (AMD EPYC).", "r²SCAN+rVV10 relaxation in VASP, 5 runs (97 to 103 atoms): 604 to 2,028 s each on 16 vCPUs (AMD EPYC).", "a step, with no result, 3 runs: 64 to 98 s each on 16 vCPUs (AMD EPYC, Intel Xeon).", "r²SCAN+rVV10 elastic constants in VASP, 4 runs (97 to 103 atoms): 720 to 1,242 s each on 16 vCPUs (AMD EPYC, Intel Xeon).", "HSE06 levels in VASP, 3 runs (97 to 103 atoms): 206 to 338 s each on 16 vCPUs (AMD EPYC, Intel Xeon).", "r²SCAN optical spectrum in VASP, 3 runs (97 to 103 atoms): 379 to 686 s each on 16 vCPUs (AMD EPYC, Intel Xeon).", "r²SCAN+rVV10 elastic constants in VASP, with no result: 1,154 s on 16 vCPUs (AMD EPYC)."]}